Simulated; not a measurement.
{"formula": "Bi2WO6", "space_group": "Pca2_1", "property": "relaxed structure and ground state", "method": {"name": "optB88-vdW", "program": "VASP 6.6.1", "in_general": "The crystal is relaxed with density functional theory in VASP, a plane-wave PAW code, using optB88-vdW, a nonlocal van der Waals functional, with spin. DFT starts from a learned potential's guess (PET-MAD or PET-OMat) where that lies near the starting structure, and from the starting structure too where the guess goes far. A few collinear magnetic orders are tried wherever a moment survives, and the relaxation keeps the starting symmetry unless such an order lowers it. All this is at 0 K, for perfectly ordered crystals, without zero-point energy, spin–orbit coupling or a Hubbard U. VASP gives the energies, forces and stresses, and our own optimiser moves the atoms and the cell, with the stress corrected for the finite cutoff.", "caveats": ["Spin–orbit coupling, which is left out, may narrow this gap. In our tests on 266 insulators with bismuth, pooled over methods from PBE and r²SCAN to hybrids and G₀W₀, it took 0.45 eV off the gap in the median, and up to 1.7."]}, "structure": {"cell": {"a": 5.495, "b": 16.618, "c": 5.492}, "sites": [["Bi", "4a", 0.0196, 0.0773, 0], ["Bi", "4a", 0.0212, 0.5774, 0.4858], ["W", "4a", -0.0058, 0.7503, 0.0122], ["O", "4a", 0.0651, 0.1413, 0.5933], ["O", "4a", 0.0737, 0.6423, 0.0755], ["O", "4a", 0.2009, 0.7688, 0.7612], ["O", "4a", 0.215, 0.2683, 0.8429], ["O", "4a", 0.2424, 0.9984, 0.2764], ["O", "4a", 0.2419, 0.4986, 0.7613]], "relaxed_in": "optB88-vdW", "starting_structure": "a measured one from the Crystallography Open Database", "before_relaxation": {"space_group": "Pca2_1", "cell": {"a": 5.434, "b": 16.432, "c": 5.456}, "sites": [["Bi", "4a", 0.0141, 0.0747, 0], ["Bi", "4a", 0.0261, 0.5803, 0.488], ["W", "4a", 0.0016, 0.7512, 0.015], ["O", "4a", 0.045, 0.1388, 0.595], ["O", "4a", 0.071, 0.6435, 0.078], ["O", "4a", 0.205, 0.7651, 0.771], ["O", "4a", 0.212, 0.265, 0.848], ["O", "4a", 0.238, 0.999, 0.282], ["O", "4a", 0.241, 0.5032, 0.773]]}}, "values": {"volume_Å3_per_atom": 13.93, "density_g_per_cm3": 9.24, "formation_energy_eV_per_atom": -1.929, "band_gap_eV": 2.13, "least_direct_gap_eV": 2.13, "magnetic_order": "none"}, "measured": ["Measured at 296 K: a = 5.434 Å, b = 16.432 Å and c = 5.456 Å (Okudera et al., Acta Crystallographica B, 2018; COD 2108252). The relaxed volume is 2.9% larger. In the measured cell, the relaxed fractional coordinates put every atom within 0.12 Å of its measured place."], "notes_on_the_results": {"notes": ["Relaxed Bi₂WO₆: space group Pca2_1, 36 atoms in the primitive cell, 13.93 Å³ per atom, 9.24 g/cm³", "Neighbours: Bi1 has 6 O at 2.22 to 2.57 Å. Bi2 has 7 O (6 at 2.22 to 2.52 and 1 at 2.98 Å) [2 more O at 3.43 to 3.48 Å]. W has 6 O (4 at 1.81 to 1.88 and 2 at 2.17 to 2.18 Å) [WO₆ octahedron, uneven bonds, angles 80 to 100°]. O1 and O2 have 1 W at 1.88 Å and 2 Bi at 2.49 to 2.57 Å. O3 has 2 W at 1.81 and 2.18 Å (159° apart). O4 has 2 W at 1.82 and 2.17 Å (148° apart) and 1 Bi at 2.98 Å. O5 and O6 have 4 Bi at 2.22 to 2.50 Å. The shortest Bi–Bi distance is 3.72 Å, W–W 3.84 Å and Bi–W 3.88 Å.", "DFT ends in this structure both from the starting structure and from a learned potential's guess.", "Formation energy: −1.929 eV per atom, from rhombohedral Bi (space group R-3m), bcc W (space group Im-3m) and O₂ molecules.", "Magnetism: no moments survive from a start with parallel spins.", "Band gap (optB88-vdW): 2.13 eV, direct, at Γ. Spin–orbit coupling, which is left out, may narrow this gap. In our tests on 266 insulators with bismuth, pooled over methods from PBE and r²SCAN to hybrids and G₀W₀, it took 0.45 eV off the gap in the median, and up to 1.7."]}, "run_times": {"this_calculation": ["The learned potential PET-MAD, first guess at the structure, which DFT may not use (36 atoms): 10 s on 4 vCPUs (AMD EPYC).", "VASP, optB88-vdW single point, 3 runs (36 atoms): from 14 min (50 k-points) to 22 min (12 k-points, spin-polarised, light settings) on 32 vCPUs, summing to 56 min.", "The learned potential PET-OMat, finite-difference Hessian to precondition DFT's relaxation, 2 runs (36 atoms): 14 to 18 s each on 4 vCPUs (AMD EPYC).", "VASP, optB88-vdW relaxation, 2 runs (36 atoms): 9.3 min (9 k-points, 7 steps) and 18 min (12 k-points, 8 steps) on 32 vCPUs (AMD EPYC).", "VASP, optB88-vdW single point with band energies (36 atoms, 18 k-points, bands at 51 k-points): 23 min on 32 vCPUs (AMD EPYC).", "Together these used 56 vCPU-hours."]}}